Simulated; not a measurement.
{"formula": "Ti2FeNiPt2Ga2", "space_group": "P-4m2", "property": "Bader charges", "method": {"name": "r²SCAN, with Bader's analysis of the density", "program": "our DFT code", "known_error": "In our tests on over 100 crystals, our DFT code's and VASP's mean charges of an element differed by 0.01 e in the median, and by about 0.3 e at most, in perchlorates, where our DFT code's match a calculation with all the electrons."}, "notes": ["Sites are numbered by element in the order of the structure's list, and are given only where an element's atoms differ by 0.05 e or more.", "A Bader charge is not an oxidation state: in a salt it's usually smaller, and in an alloy it also counts how the atoms share the space.", "Our own script averages the atoms' charges, and gives any maximum of the density on a bond between two like atoms of a non-metal or metalloid to those atoms.", "Electrons between the atoms, as in an electride, count as an atom's unless the density has a maximum there.", "The values leave out spin–orbit coupling.", "The remaining notes are on the crystal's structure and ground state.", "r²SCAN puts the magnetic metals Cr, Fe and Co too low in energy beside many of their compounds, so one that has been made can seem unstable, most of all where that element is among its competing phases.", "r²SCAN can give a metal moments that are too large, or that the real one lacks, and can choose the wrong order."], "values": {"mean_charges_e": {"Ti": 1.48, "Fe": -0.09, "Ni": -0.38, "Pt": -1.58, "Ga": 0.33}, "charges_of_unlike_sites_e": {"Pt1": -1.61, "Pt2": -1.55}, "mean_basin_volumes_Å3": {"Ti": 9.3, "Fe": 13.0, "Ni": 13.3, "Pt": 21.0, "Ga": 12.5}}, "structure": {"cell": {"a": 4.284, "c": 6.088}, "sites": [["Ti", "2g", 0, 0.5, 0.2504], ["Fe", "1a", 0, 0, 0], ["Ni", "1c", 0.5, 0.5, 0.5], ["Pt", "1b", 0.5, 0.5, 0], ["Pt", "1d", 0, 0, 0.5], ["Ga", "2g", 0, 0.5, 0.7498]], "relaxed_in": "r²SCAN", "starting_structure": "a calculated one from the Open Quantum Materials Database"}, "ground_state": {"method": "r²SCAN", "program": "our DFT code", "energy_above_hull_meV_per_atom": 43, "magnetic_order": "antiferromagnetic"}, "run_times": {"this_property": ["Our DFT code, r²SCAN single point with Bader charges (16 atoms, 392 k-points, spin-polarised): 75 s on 16 vCPUs (AMD EPYC)."]}}